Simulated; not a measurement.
{"formula": "Sb2F7", "space_group": "P2_1/m", "property": "large polarons", "method": {"name": "r²SCAN+rVV10, by Fröhlich's model and Feynman's solution of it, from the band masses, the Born charges and the vibrations at Γ, with the response to a field in r²SCAN", "program": "dft", "known_error": "In our tests on six simple semiconductors and halides, the electrons' coupling lay within 20% of the value that follows from measurements in five (listed by Devreese, arXiv:cond-mat/0004497) and was half of it in CuCl (whose measured phonon we took from memory), and holes, edges of d or f bands and compounds of Pb, Bi or Po weren't tested."}, "notes": ["Spin–orbit coupling is left out. Where an edge is made of the levels of Sb, other than s levels, it can change that carrier's mass severalfold, and the other values change with the mass.", "Masses are in electron masses, at the polar phonons' energy from each band edge, and α is the Fröhlich coupling. The model leaves out short-range forces, which can trap a carrier whatever its α.", "Here k is in the reciprocal vectors of the cell that is given.", "The remaining notes are on the crystal's structure and ground state.", "The gap of a halide in r²SCAN+rVV10 is typically 25 to 35% too narrow, by our tests."], "structure": {"cell": {"a": 4.664, "b": 10.726, "c": 10.687, "beta": 95.44}, "sites": [["Sb", "2e", 0.0788, 0.25, 0.4776], ["Sb", "2e", 0.6478, 0.25, 0.0795], ["Sb", "4f", 0.3055, 0.5608, 0.2274], ["F", "2e", 0.3424, 0.25, 0.624], ["F", "2e", 0.3667, 0.25, 0.935], ["F", "2e", 0.8087, 0.25, 0.3344], ["F", "2e", 0.8511, 0.25, 0.7868], ["F", "4f", 0.0905, 0.0091, 0.7829], ["F", "4f", 0.1367, 0.6246, 0.4476], ["F", "4f", 0.2434, 0.5803, 0.0414], ["F", "4f", 0.2955, 0.1241, 0.4062], ["F", "4f", 0.367, 0.129, 0.1512]], "relaxed_in": "r²SCAN+rVV10", "starting_structure": "a calculated one from the Materials Project"}, "values": {"electron_frohlich_coupling": 10.1, "electron_polaron_binding_meV": null, "electron_polaron_mass_m_e": null, "hole_frohlich_coupling": 10.4, "hole_polaron_binding_meV": null, "hole_polaron_mass_m_e": null, "mean_longitudinal_polar_phonon_meV": 37}, "ground_state": {"method": "r²SCAN+rVV10", "program": "dft", "energy_above_hull_meV_per_atom": 0, "magnetic_order": "none"}, "notes_on_the_results": {"notes": ["ε∞ is 2.66 and ε₀ is 21.4, and 1/ε∞ − 1/ε₀, as a mean over directions, is 0.313. The longitudinal polar modes that screen most lie between 14 and 81 meV. One mean stands for them only roughly.", "Electrons, at Γ: the conductivity mass is 2.4, and α uses ⟨√m⟩² = 2.5. Summed over the polar modes, α is 10.14, and with a mean phonon of 36 meV the length √(ħ/2mω) is 6.5 Å. The polaron is bound by 502 meV, and its mass is 390. The polaron's binding and mass count as no value, since so strongly coupled a carrier may well trap itself and hop, which a large polaron's model doesn't describe. Another valley at the zone-boundary point k = (0.5, 0, 0), 0.06 eV further from the gap, is left out.", "Holes, at the zone-boundary point k = (0.5, 0, 0): the conductivity mass is 2.0, and α uses ⟨√m⟩² = 2.6. Summed over the polar modes, α is 10.36, and with a mean phonon of 37 meV the length √(ħ/2mω) is 6.3 Å. The polaron is bound by 534 meV, and its mass is 360. By direction and band, the masses run from about 1.1 to 4.5 or more, so one mass stands for them only roughly. The polaron's binding and mass count as no value, since so strongly coupled a carrier may well trap itself and hop, which a large polaron's model doesn't describe."]}, "run_times": {"this_property": ["r²SCAN+rVV10 finite-difference Γ-point phonons with their ground state (36 atoms, 20 k-points): 8.0 min on 16 vCPUs (AMD EPYC).", "r²SCAN DFPT permittivity and Born charges with their ground state (36 atoms, 20 k-points, further k-points of its own for the field's response): 22 s on 16 vCPUs (AMD EPYC).", "r²SCAN+rVV10 single point with band energies, 4 runs (36 atoms, 20 k-points): from 11 s (bands at 5 k-points) to 34 s (bands at 105 k-points) on 16 vCPUs (AMD EPYC), summing to 83 s.", "Together these used 2.6 vCPU-hours."]}}